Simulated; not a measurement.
{"formula": "YHfNi2Al4", "space_group": "Amm2", "property": "electric field gradients and quadrupole couplings", "method": {"name": "r²SCAN", "program": "our DFT code", "known_error": "In our tests on 74 crystals, 83 quadrupole couplings of various elements lay typically 10% from the measured ones, and within 25% four times in five, though small ones can be far off."}, "notes": ["The gradients are for atoms at rest. Vzz is the tensor's principal value of largest size. A coupling is the size of eQVzz/h, for the isotope's tabulated quadrupole moment Q (Stone, IAEA, INDC(NDS)-0833, 2021). A site's number counts its element's sites in the structure's order.", "Spin–orbit coupling is left out, which can move the gradients at and beside Hf. In our tests it moved some heavy elements' by next to nothing, and Bi's in Bi₂Se₃ by over half."], "caution": "Some of these results are doubtful; see the notes after them.", "values": {"sites": {"Y": {"Vzz_1e21_V_per_m2": 5.37, "asymmetry": 0.97}, "Hf": {"Vzz_1e21_V_per_m2": -18.0, "asymmetry": 0.35, "isotope": "177Hf", "quadrupole_coupling_size_MHz": 1469, "highest_NQR_line_MHz": 311}, "Ni1": {"Vzz_1e21_V_per_m2": 3.7, "asymmetry": 0.27, "isotope": "61Ni", "quadrupole_coupling_size_MHz": 14.5, "highest_NQR_line_MHz": 7.34}, "Ni2": {"Vzz_1e21_V_per_m2": 2.84, "asymmetry": 0.57, "isotope": "61Ni", "quadrupole_coupling_size_MHz": 11.1, "highest_NQR_line_MHz": 5.86}, "Al1": {"Vzz_1e21_V_per_m2": 1.71, "asymmetry": 0.15, "Vzz_axis": "at 58° to its shortest bond (to Ni)", "isotope": "27Al", "quadrupole_coupling_size_MHz": 6.06, "highest_NQR_line_MHz": 1.81}, "Al2": {"Vzz_1e21_V_per_m2": 1.87, "asymmetry": 0.22, "Vzz_axis": "along c", "isotope": "27Al", "quadrupole_coupling_size_MHz": 6.64, "highest_NQR_line_MHz": 1.97}}}, "structure": {"cell": {"a": 6.629, "b": 4.064, "c": 9.706}, "sites": [["Y", "2a", 0, 0, 0], ["Hf", "2b", 0.5, 0, 0.1326], ["Ni", "2a", 0, 0, 0.2791], ["Ni", "2b", 0.5, 0, 0.8601], ["Al", "4c", 0.2054, 0, 0.7128], ["Al", "4c", 0.3069, 0, 0.417]], "relaxed_in": "r²SCAN", "starting_structure": "a calculated one from the Open Quantum Materials Database"}, "ground_state": {"method": "r²SCAN", "program": "our DFT code", "energy_above_hull_meV_per_atom": 29, "magnetic_order": "none"}, "notes_on_the_results": {"notes": ["By Löwdin's projections, Al1's p orbital along the axis of Vzz holds 0.75 electrons, and the two across it 0.85 each on average; Al2's p orbital along the axis of Vzz holds 0.77 electrons, and the two across it 0.85 each on average. These counts move charge from anions to cations, so they compare only between sites with like neighbours, and to about 0.03 electron. In our tests an imbalance of under 0.2 electron followed the gradient poorly.", "The gradient at Ni1 and Ni2 is less sure than the known error says. In our repeats of gradients over 0.3 × 10²¹ V/m² that passed our other checks, our DFT code's and VASP's sizes differed by over a quarter at 17 of 48 sites of Ni and 12 of 44 of Ir, against 4% of all others.", "At Y, Hf, Ni1 and Ni2, a coarser mesh of k-points may change the gradient by up to a quarter, or by 0.04 × 10²¹ V/m² where it is small.", "Where the asymmetry is near 1, Vzz's sign and axis say little."]}, "run_times": {"this_property": ["Our DFT code, r²SCAN single point with electric field gradients, 2 runs (8 atoms): 21 s (1,536 k-points) and 38 s (3,240 k-points) on 16 vCPUs (AMD EPYC).", "Our DFT code, r²SCAN single point (8 atoms, 750 k-points): 56 s on 4 vCPUs (AMD EPYC).", "Together these used 19 vCPU-minutes."]}}